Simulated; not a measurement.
{"formula": "Mo2TeSe3", "space_group": "P-6m2", "property": "phonon spectrum", "method": {"name": "harmonic phonons by finite displacements in r²SCAN+rVV10", "program": "The DFT code for the forces and phonopy 4.13 for the interpolation, with our own scripts for the force constants and sums", "known_error": "In our tests of r²SCAN on insulators without moments, the highest optical frequency at Γ, without any longitudinal shift, was typically 1.3% from the measured one (91 crystals) and the entropy at 298 K 1.2% (62), with nine in ten within about 6 and 4%, but one soft polar mode was 30% too low."}, "notes": ["The force constants are from frozen waves at 4 distinct wavevectors, on a superlattice that is at least 6 Å across.", "The LO–TO splitting is from Born charges and ε∞ found by perturbation theory with r²SCAN.", "The sums over the modes are given whether or not the crystal survives to each temperature, and leave out anharmonicity and thermal expansion.", "An instability between the calculated wavevectors could be missed, as could a weak one to a uniform strain.", "The Debye temperature is that of a Debye spectrum with the same mean frequency, and can lie far from the usual one, which rests on the sound waves.", "The dispersion's lines are in the reciprocal axes of the conventional cell, and run from Γ up to the wave that doubles the primitive cell. A point with * is interpolated, which is least sure for the lowest branches, and can make a real mode imaginary. At ζ = 0 the longitudinal modes have their shift for that direction. On a superlattice under 10 Å across, a low mode with * can be off by half or more, as one was in our test of HfVGe.", "The values leave out spin–orbit coupling.", "The remaining notes are on the crystal's structure and ground state.", "Without spin–orbit coupling, a narrow gap in r²SCAN+rVV10 of a compound of Sb, Te, Hg or Tl can be too wide as well as too narrow."], "caution": "Some of these results are doubtful; see the notes after them.", "values": {"has_imaginary_modes": null, "highest_frequency_cm-1": 349, "optical_frequencies_at_gamma_cm-1": [17, 17, 18, 18, 25, 25, 28, 30, 42, 120, 120, 166, 166, 166, 166, 167, 167, 177, 242, 242, 243, 244, 246, 281, 281, 281, 281, 281, 281, 296, 347, 349, 349], "frequencies_at_zone_boundary_cm-1": {"A": [9, 9, 10, 10, 15, 16, 22, 22, 23, 23, 37, 40, 120, 120, 166, 166, 166, 166, 167, 167, 177, 242, 242, 243, 244, 246, 281, 281, 281, 281, 281, 281, 297, 349, 349, 349], "M": [89, 99, 105, 106, 108, 124, 129, 131, 134, 140, 161, 161, 163, 165, 179, 180, 180, 183, 197, 199, 201, 215, 215, 215, 244, 254, 273, 273, 273, 273, 285, 285, 286, 287, 287, 288], "L": [89, 99, 105, 107, 108, 124, 128, 132, 134, 140, 161, 162, 163, 165, 179, 180, 180, 183, 197, 199, 201, 215, 215, 215, 244, 254, 273, 273, 273, 273, 285, 285, 286, 287, 287, 288]}, "dispersion_cm-1": {"(ζ, 0, 0)": {"ζ = 0": [0, 0, 0, 17, 17, 18, 18, 25, 25, 28, 30, 42, 120, 120, 166, 166, 166, 166, 167, 167, 177, 242, 243, 244, 245, 246, 281, 281, 281, 281, 281, 283, 296, 347, 349, 349], "ζ = 1/4*": [63, 73, 74, 76, 79, 80, 80, 81, 95, 116, 117, 118, 130, 153, 165, 172, 173, 174, 188, 189, 190, 222, 223, 223, 243, 258, 277, 277, 278, 283, 289, 289, 290, 319, 319, 320], "ζ = 1/2": [89, 99, 105, 106, 108, 124, 129, 131, 134, 140, 161, 161, 163, 165, 179, 180, 180, 183, 197, 199, 201, 215, 215, 215, 244, 254, 273, 273, 273, 273, 285, 285, 286, 287, 287, 288]}, "(ζ, ζ, 0)": {"ζ = 0": [0, 0, 0, 17, 17, 18, 18, 25, 25, 28, 30, 42, 120, 120, 166, 166, 166, 166, 167, 167, 177, 242, 243, 244, 245, 246, 281, 281, 281, 281, 281, 283, 296, 347, 349, 349], "ζ = 1/3*": [90, 127, 131, 136, 136, 137, 153, 154, 155, 155, 157, 158, 159, 163, 167, 191, 191, 192, 193, 194, 194, 198, 198, 198, 243, 256, 268, 268, 269, 270, 280, 280, 280, 287, 287, 287], "ζ = 1/2": [89, 99, 105, 106, 108, 124, 129, 131, 134, 140, 161, 161, 163, 165, 179, 180, 180, 183, 197, 199, 201, 215, 215, 215, 244, 254, 273, 273, 273, 273, 285, 285, 286, 287, 287, 288]}, "(0, 0, ζ)": {"ζ = 0": [0, 0, 0, 17, 17, 18, 18, 25, 25, 28, 30, 42, 120, 120, 166, 166, 166, 166, 167, 167, 177, 242, 242, 243, 244, 246, 281, 281, 281, 281, 281, 281, 297, 349, 349, 349], "ζ = 1/4*": [5, 5, 8, 14, 14, 20, 20, 23, 24, 24, 34, 42, 120, 120, 166, 166, 166, 166, 167, 167, 177, 242, 242, 243, 244, 246, 281, 281, 281, 281, 281, 281, 297, 349, 349, 349], "ζ = 1/2": [9, 9, 10, 10, 15, 16, 22, 22, 23, 23, 37, 40, 120, 120, 166, 166, 166, 166, 167, 167, 177, 242, 242, 243, 244, 246, 281, 281, 281, 281, 281, 281, 297, 349, 349, 349]}}, "density_of_states": {"bin_width_cm-1": 20, "percent_of_modes": [0, 1, 2, 3, 7, 8, 9, 7, 10, 11, 6, 2, 6, 10, 14, 2, 1, 0]}, "mean_frequency_cm-1": 191, "mean_frequency_by_element_cm-1": {"Mo": 223, "Te": 145, "Se": 186}, "debye_temperature_of_the_mean_frequency_K": 367, "widest_gap_cm-1": 10, "branch_groups": [{"branches": 26, "range_cm-1": [0, 258], "kinetic_energy_percent": {"Se": 57, "Te": 22, "Mo": 21}}, {"branches": 10, "range_cm-1": [268, 349], "kinetic_energy_percent": {"Mo": 65, "Se": 33}}], "zero_point_energy_meV_per_atom": 35.6, "vibrational_free_energy_meV_per_atom": {"50 K": 35, "100 K": 32, "200 K": 16, "298 K": -11, "600 K": -135, "1000 K": -359}, "vibrational_entropy_J_per_K_mol_atoms": {"50 K": 2.6, "100 K": 9.2, "200 K": 21.6, "298 K": 30.4, "600 K": 47.2, "1000 K": 59.7}, "isochoric_heat_capacity_J_per_K_mol_atoms": {"50 K": 5.5, "100 K": 14.0, "200 K": 21.0, "298 K": 23.0, "600 K": 24.4, "1000 K": 24.8}, "isochoric_specific_heat_at_298_K_J_per_g_K": 0.248, "mean_on_site_force_constant_N_per_m": {"Mo": 322, "Te": 181, "Se": 180}, "rms_displacement_along_one_axis_at_298_K_Å": null, "rms_displacement_along_one_axis_at_0_K_Å": null, "rms_displacement_by_axis_at_298_K_Å": null}, "structure": {"cell": {"a": 3.361, "c": 26.754}, "sites": [["Mo", "1a", 0, 0, 0], ["Mo", "1b", 0, 0, 0.5], ["Mo", "2h", "1/3", "2/3", 0.2428], ["Te", "2h", "1/3", "2/3", 0.4303], ["Se", "2g", 0, 0, 0.1815], ["Se", "2g", 0, 0, 0.3041], ["Se", "2h", "1/3", "2/3", 0.0613]], "relaxed_in": "r²SCAN+rVV10", "starting_structure": "a calculated one from the Alexandria database"}, "ground_state": {"method": "r²SCAN+rVV10", "program": "dft", "energy_above_hull_meV_per_atom": 23, "magnetic_order": "none"}, "notes_on_the_results": {"notes": ["The optical frequencies at Γ are without the shift of the longitudinal modes, which takes none above the highest.", "The zone's boundary is listed only where a wave doubles the cell. The softest mode there has 42% of its kinetic energy on Te, 32% on Mo and 26% on Se, and moves the atoms mostly perpendicular to c.", "A mode at Γ or on the zone's boundary is too soft, beside the calculation's noise, to be sure of its frequency or that it's real, so the displacements are unsettled and may be far off, and the sums at 50 to 200 K are less sure than the rest."]}, "run_times": {"this_property": ["r²SCAN+rVV10 single point (12 atoms, 288 k-points): 41 s on 4 vCPUs (Intel Xeon).", "r²SCAN+rVV10 single point, 44 runs: from 19 s (12 atoms, 288 k-points) to 3.1 min (24 atoms, 144 k-points) on 16 vCPUs, summing to 59 min.", "r²SCAN DFPT permittivity and Born charges with their ground state (12 atoms, 242 k-points, further k-points of its own for the field's response): 73 s on 16 vCPUs (Intel Xeon).", "phonopy, phonon spectrum and thermal properties from given force constants (12 atoms): 3 s on 4 vCPUs (AMD EPYC).", "phonopy, phonon density of states from given force constants (12 atoms): 2 s on 4 vCPUs (AMD EPYC).", "phonopy, phonon dispersion from given force constants (12 atoms): 2 s on 4 vCPUs (AMD EPYC).", "Together these used 16 vCPU-hours."]}}